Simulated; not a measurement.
{"formula": "YRu3Si2", "space_group": "P6/mmm", "property": "phonon spectrum", "method": {"name": "harmonic phonons by finite displacements in r²SCAN", "program": "Our DFT code for the forces and phonopy 4.13 for the interpolation, with our own scripts for the force constants and sums", "known_error": "In our tests of r²SCAN, 11 of 136 crystals with a measured structure had an imaginary mode, and in 7 crystals whose lowest mode was at 20i to 73i cm⁻¹, VASP's lay within 9 cm⁻¹ of it."}, "notes": ["The force constants are from frozen waves at 6 distinct wavevectors, on a superlattice that is at least 11 Å across.", "The electrons are smeared by 0.15 eV, which weakens any anomaly that comes from the Fermi surface.", "The zone's boundary is listed only where a wave doubles the cell.", "The k-points can move a metal's low modes far: in our tests a denser mesh raised one by half in one metal, and made a large imaginary one real in another.", "The spectrum is that of this magnetic state, and weak moments that the real metal lacks could hide an instability.", "The dispersion's lines are in the reciprocal axes of the conventional cell, and run from Γ up to the wave that doubles the primitive cell. A point with * is interpolated, which is least sure for the lowest branches, and can make a real mode imaginary.", "A negative frequency is an imaginary one."], "caution": "Some of these results are doubtful; see the notes after them.", "structure": {"cell": {"a": 5.52, "c": 3.63}, "sites": [["Y", "1a", 0, 0, 0], ["Ru", "3g", 0.5, 0, 0.5], ["Si", "2c", "1/3", "2/3", 0]], "relaxed_in": "r²SCAN", "starting_structure": "a calculated one from the Materials Project"}, "values": {"has_imaginary_modes": true, "most_imaginary_frequency_cm-1": -113, "most_imaginary_at": "A", "highest_frequency_cm-1": 467, "optical_frequencies_at_gamma_cm-1": [92, 93, 93, 108, 125, 125, 160, 160, 261, 261, 294, 311, 311, 432, 440], "frequencies_at_zone_boundary_cm-1": {"A": [-113, -113, 88, 88, 109, 109, 110, 150, 150, 154, 195, 205, 298, 298, 311, 311, 463, 467], "L": [-90, 69, 102, 113, 117, 118, 120, 127, 153, 180, 203, 211, 293, 302, 307, 314, 451, 454], "M": [75, 79, 92, 114, 115, 127, 131, 133, 148, 158, 204, 231, 263, 301, 306, 311, 436, 437]}, "dispersion_cm-1": {"(ζ, 0, 0)": {"ζ = 0": [0, 0, 0, 92, 93, 93, 108, 125, 125, 160, 160, 261, 261, 294, 311, 311, 432, 440], "ζ = 1/8*": [30, 33, 52, 93, 98, 103, 107, 126, 128, 159, 159, 262, 264, 287, 311, 315, 433, 439], "ζ = 1/4*": [54, 61, 88, 97, 102, 112, 128, 129, 137, 156, 159, 262, 271, 273, 311, 317, 434, 438], "ζ = 3/8*": [69, 75, 96, 107, 107, 125, 130, 133, 151, 158, 177, 250, 263, 288, 311, 314, 436, 438], "ζ = 1/2": [75, 79, 92, 114, 115, 127, 131, 133, 148, 158, 204, 231, 263, 301, 306, 311, 436, 437]}, "(ζ, ζ, 0)": {"ζ = 0": [0, 0, 0, 92, 93, 93, 108, 125, 125, 160, 160, 261, 261, 294, 311, 311, 432, 440], "ζ = 1/6*": [63, 67, 92, 100, 104, 117, 127, 132, 148, 154, 159, 263, 267, 276, 310, 318, 435, 438], "ζ = 1/4*": [78, 81, 93, 116, 117, 126, 132, 135, 146, 159, 189, 242, 268, 292, 306, 313, 436, 437], "ζ = 1/3*": [79, 89, 89, 126, 126, 128, 133, 133, 143, 159, 217, 217, 271, 303, 304, 304, 437, 437], "ζ = 1/2": [75, 79, 92, 114, 115, 127, 131, 133, 148, 158, 204, 231, 263, 301, 306, 311, 436, 437]}, "(0, 0, ζ)": {"ζ = 0": [0, 0, 0, 92, 93, 93, 108, 125, 125, 160, 160, 261, 261, 294, 311, 311, 432, 440], "ζ = 1/8*": [39, 39, 71, 104, 104, 108, 109, 122, 122, 148, 148, 265, 265, 281, 306, 306, 433, 446], "ζ = 1/4": [65, 65, 97, 97, 108, 116, 116, 119, 128, 128, 149, 248, 277, 277, 304, 304, 442, 458], "ζ = 3/8*": [-78, -78, 81, 81, 109, 111, 111, 145, 145, 145, 183, 217, 292, 292, 308, 308, 456, 465], "ζ = 1/2": [-113, -113, 88, 88, 109, 109, 110, 150, 150, 154, 195, 205, 298, 298, 311, 311, 463, 467]}}, "density_of_states": {"bin_width_cm-1": 25, "percent_of_modes": [0, 1, 4, 9, 20, 12, 6, 3, 4, 3, 4, 8, 10, 0, 0, 0, 0, 7, 4], "percent_imaginary": 3.0}, "mean_frequency_cm-1": null, "zero_point_energy_meV_per_atom": null, "vibrational_entropy_J_per_K_mol_atoms": null, "isochoric_heat_capacity_J_per_K_mol_atoms": null}, "ground_state": {"method": "r²SCAN", "program": "our DFT code", "energy_above_hull_meV_per_atom": 113, "magnetic_order": "ferromagnetic", "kind_of_order_is_decided_in_this_method": false}, "notes_on_the_results": {"notes": ["The imaginary modes weren't calculated again with more k-points, although too few can make one where the bands are steep.", "There are imaginary modes at 2 of the 6 wavevectors that were calculated. The lowest calculated mode is 113i cm⁻¹ at A. It has 67% of its kinetic energy on Ru and 33% on Si. Si moves furthest. So in r²SCAN the crystal would distort at 0 K, but that functional can invent such a mode in a magnetic metal. In our test it gave a stable ferromagnet (hcp Co) a mode of about 250i cm⁻¹ in two codes, where PBEsol has a real one at 266 cm⁻¹.", "The sums over the modes don't count as values, since they need every mode to be real. With every imaginary mode, which is 3.0% of all, taken as a real one of the same size, the sums over the zone give a mean frequency of 201 cm⁻¹, a zero-point energy of 37.4 meV per atom, and at 298 K an entropy of 31.3 and a heat capacity of 22.6 J/(K·mol of atoms). The lowest gap in the spectrum runs from 318 to 432 cm⁻¹.", "The forces are those of its calculated ferromagnetic order at 0 K.", "The remaining notes are on the crystal's structure and ground state.", "The magnetic order is undecided, since the lowest states are too close to rank with confidence. DFT often gives a metal weak moments that the real one lacks, so this one's may not be real.", "The ground state leaves out spin–orbit coupling, which is strong on Ru, and can change or remove the moments, and with them the order and any gap."]}, "run_times": {"this_property": ["Our DFT code, r²SCAN single point (6 atoms, 1,600 k-points, spin-polarised): 14 s on 4 vCPUs (AMD EPYC).", "Our DFT code, r²SCAN single point, 20 runs (spin-polarised): from 49 s (6 atoms, 1,600 k-points) to 6.5 min (12 atoms, 800 k-points) on 16 vCPUs, summing to 55 min.", "phonopy, phonon spectrum and thermal properties from given force constants (6 atoms): 2 s on 4 vCPUs (AMD EPYC).", "phonopy, phonon density of states from given force constants (6 atoms): 2 s on 4 vCPUs (AMD EPYC).", "phonopy, phonon dispersion from given force constants (6 atoms): 1 s on 4 vCPUs (AMD EPYC).", "Together these used 15 vCPU-hours."]}}